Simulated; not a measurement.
{"material": "amorphous La₀.₉B₀.₁O₁.₅ on GaN", "family": "amorphous insulators on GaN and silicon carbide", "design": {"channel": "GaN", "host": "La", "guest": "B", "share": 0.1, "nitrogen": 0}, "what": "one cell of amorphous La₀.₉B₀.₁O₁.₅", "formula": "La34B4O57", "method": "Quenched from the melt with the learned potential PET-MAD, which also gave the vibrations, and relaxed with its cell in r²SCAN (our DFT code). The gap with vibrations is from one snapshot, so its difference from the gap at rest is noisy. A gap is at Γ. It passes over one filled level for every 20 anions, and up to as many empty ones that are spread over fewer than ten atoms. The optical permittivity is from r²SCAN in VASP.", "check_against_measurements": {"summary": "Barriers for holes were compared with 18 photoemission values from three groups, mostly of simple oxides on GaN. A change of insulator within one group's values was 0.63 eV off, against 1.03 eV for predicting no change, but among the metal oxides alone it was hardly better than predicting no change. Barriers for electrons failed the same check (1.6 eV off, no better than no change), and oxynitrides, the interface's own dipole and the other properties are unchecked.", "properties": {"barrier for holes": {"bar": "missed, with an error in a change of 0.63 eV, where 0.5 was allowed and predicting no change gives 1.03", "least_change_taken_as_resolved": "0.65 eV"}}, "failed": {"barrier for electrons": "an error in a change of 1.63 eV, against a bar of 0.50 and 1.60 for predicting no change"}}, "known_limit": "Against 12 measured cases on GaN and SiC, ten of this method's conduction edges were within about 0.8 eV, as often high as low. MgO's was about 3 eV too low, and that of an oxide of Al and Ti 1.5 eV too high. So a change in the barrier for electrons between insulators was no better than predicting none.", "caveats": ["By our own rule, a cell is partly crystallised if its cations' strongest Bragg peak is over half a perfect crystal's. Glassy ones have 0.15 to 0.4 of it, and some lie between.", "The hybrid's gaps of these glasses can miss those of real films by about 2 eV either way. Silica's is 9.9 eV against a measured 8.9 (Afanas'ev and Stesmans, 2000), and MgO's barriers on GaN are 2.3 eV for holes and 0.1 for electrons, against a measured 1.2 and 2.8 (Supardan and colleagues, 2019)."], "quench_ps": 13.8, "partly_crystallised": false, "density_g_cm3": 5.849, "optical_permittivity_zz": 3.997, "gap_ev": {"r2scan": 3.68, "hse06": 4.695, "dielectric_dependent_pbe0": 5.435, "dielectric_dependent_pbe0_with_vibrations": 5.144}, "cations": {"B": {"anions_around": 3.0, "median_bond_angstrom": 1.378}, "La": {"anions_around": 6.382, "median_bond_angstrom": 2.464}}, "largest_force_left_ev_angstrom": 0.041, "structure_from_learned_potential": {"lattice_angstrom": [[11.667, 0.0, 0.0], [0.0, 11.667, 0.0], [0.0, 0.0, 11.667]], "sites_fractional": [["O", 0.9407, 0.1623, 0.3251], ["B", 0.5946, 0.4801, 0.2152], ["La", 0.1697, 0.2115, 0.266], ["O", 0.8358, 0.3352, 0.9103], ["La", 0.0734, 0.0122, 0.9688], ["La", 0.8097, 0.1151, 0.4742], ["O", 0.9236, 0.9235, 0.0876], ["O", 0.8664, 0.9052, 0.4894], ["La", 0.3392, 0.962, 0.122], ["O", 0.6728, 0.4549, 0.2995], ["La", 0.4478, 0.6973, 0.6121], ["La", 0.934, 0.6828, 0.5044], ["La", 0.6659, 0.8668, 0.448], ["O", 0.0538, 0.203, 0.8864], ["O", 0.7391, 0.6694, 0.4566], ["La", 0.5681, 0.6897, 0.9908], ["O", 0.4707, 0.808, 0.441], ["La", 0.9724, 0.9388, 0.6579], ["La", 0.2941, 0.2079, 0.8775], ["O", 0.1057, 0.8319, 0.5064], ["O", 0.701, 0.8419, 0.2564], ["O", 0.2789, 0.0198, 0.9444], ["O", 0.3273, 0.2815, 0.6852], ["O", 0.8539, 0.4831, 0.1195], ["La", 0.7481, 0.9904, 0.1181], ["O", 0.6936, 0.8609, 0.9747], ["La", 0.0725, 0.9143, 0.3073], ["La", 0.98, 0.3653, 0.5236], ["La", 0.2548, 0.6789, 0.9939], ["O", 0.7998, 0.7113, 0.7358], ["O", 0.7227, 0.0906, 0.6676], ["La", 0.5297, 0.1777, 0.6337], ["O", 0.6342, 0.3629, 0.6992], ["La", 0.8509, 0.3267, 0.2609], ["La", 0.8664, 0.1772, 0.7985], ["O", 0.7, 0.1985, 0.1833], ["La", 0.4031, 0.6902, 0.2862], ["O", 0.4565, 0.5642, 0.4497], ["O", 0.411, 0.5598, 0.9653], ["La", 0.5291, 0.2296, 0.3042], ["O", 0.1505, 0.028, 0.1594], ["O", 0.2555, 0.7668, 0.637], ["O", 0.1809, 0.057, 0.4121], ["O", 0.9214, 0.5642, 0.9421], ["La", 0.0373, 0.3776, 0.9896], ["La", 0.1515, 0.5554, 0.7167], ["O", 0.3598, 0.0456, 0.5985], ["O", 0.3352, 0.3405, 0.2931], ["O", 0.587, 0.0723, 0.4411], ["O", 0.9648, 0.1523, 0.607], ["O", 0.1236, 0.5415, 0.5016], ["La", 0.3686, 0.9789, 0.4178], ["O", 0.6414, 0.5, 0.9177], ["La", 0.655, 0.2931, 0.0005], ["La", 0.3488, 0.4155, 0.1013], ["O", 0.1551, 0.2994, 0.4603], ["O", 0.1755, 0.5036, 0.9094], ["O", 0.2672, 0.8502, 0.2844], ["O", 0.9122, 0.4999, 0.3854], ["O", 0.9745, 0.452, 0.6972], ["O", 0.8991, 0.968, 0.8356], ["O", 0.5068, 0.3177, 0.4831], ["O", 0.4521, 0.3072, 0.9417], ["B", 0.692, 0.7111, 0.6878], ["La", 0.1825, 0.1474, 0.5929], ["O", 0.5708, 0.5931, 0.1908], ["La", 0.779, 0.6506, 0.2592], ["B", 0.146, 0.7795, 0.6022], ["La", 0.0916, 0.5445, 0.2969], ["O", 0.6369, 0.8095, 0.6535], ["La", 0.3267, 0.4117, 0.4932], ["O", 0.7847, 0.3109, 0.4673], ["O", 0.981, 0.7157, 0.3105], ["O", 0.0574, 0.7363, 0.6745], ["La", 0.7874, 0.4911, 0.788], ["O", 0.448, 0.7758, 0.8283], ["O", 0.7188, 0.1139, 0.938], ["La", 0.4763, 0.4529, 0.8051], ["O", 0.05, 0.3713, 0.202], ["O", 0.3958, 0.0957, 0.2515], ["O", 0.4809, 0.0673, 0.8001], ["La", 0.6494, 0.9637, 0.8137], ["O", 0.5448, 0.3906, 0.1582], ["O", 0.4155, 0.7748, 0.1], ["B", 0.8501, 0.564, 0.0363], ["O", 0.2521, 0.5893, 0.1778], ["O", 0.2206, 0.2768, 0.0515], ["La", 0.6458, 0.4637, 0.5054], ["O", 0.6321, 0.6067, 0.6787], ["O", 0.1075, 0.8075, 0.9472], ["La", 0.3314, 0.929, 0.7705], ["O", 0.1428, 0.0046, 0.7332], ["O", 0.7843, 0.6616, 0.0527], ["La", 0.9014, 0.7844, 0.9333], ["O", 0.3466, 0.5326, 0.669]]}, "structure_after_r2scan": {"lattice_angstrom": [[11.418, -0.143, -0.085], [-0.143, 11.858, 0.1], [-0.085, 0.1, 11.91]], "sites_fractional": [["O", 0.9522, 0.1977, 0.3468], ["B", 0.5916, 0.4814, 0.2095], ["La", 0.162, 0.2126, 0.2731], ["O", 0.834, 0.3228, 0.8829], ["La", 0.0612, 0.9986, 0.9863], ["La", 0.8203, 0.1232, 0.4849], ["O", 0.9071, 0.9111, 0.0986], ["O", 0.8911, 0.9341, 0.4838], ["La", 0.3283, 0.9629, 0.1346], ["O", 0.6727, 0.482, 0.2951], ["La", 0.4644, 0.7066, 0.616], ["La", 0.9575, 0.6536, 0.5184], ["La", 0.6814, 0.8749, 0.4503], ["O", 0.0499, 0.1895, 0.9129], ["O", 0.7615, 0.6847, 0.4596], ["La", 0.5601, 0.6839, 0.9896], ["O", 0.486, 0.815, 0.4454], ["La", 0.9733, 0.8965, 0.6693], ["La", 0.2707, 0.2144, 0.896], ["O", 0.1045, 0.8134, 0.5117], ["O", 0.6839, 0.8383, 0.2602], ["O", 0.2701, 0.0197, 0.9508], ["O", 0.2458, 0.3183, 0.7213], ["O", 0.8105, 0.4331, 0.084], ["La", 0.7321, 0.9853, 0.1163], ["O", 0.6904, 0.845, 0.976], ["La", 0.0642, 0.9106, 0.3277], ["La", 0.9852, 0.3643, 0.5032], ["La", 0.239, 0.6744, 0.9971], ["O", 0.838, 0.7084, 0.7162], ["O", 0.7285, 0.0853, 0.6699], ["La", 0.5483, 0.1781, 0.6306], ["O", 0.628, 0.3695, 0.6937], ["La", 0.834, 0.3343, 0.262], ["La", 0.8761, 0.1585, 0.7998], ["O", 0.6988, 0.1848, 0.1829], ["La", 0.4159, 0.7033, 0.2854], ["O", 0.4672, 0.5727, 0.4406], ["O", 0.3964, 0.5698, 0.9416], ["La", 0.5292, 0.2243, 0.3133], ["O", 0.1385, 0.0275, 0.1712], ["O", 0.2923, 0.8197, 0.6039], ["O", 0.174, 0.0531, 0.4224], ["O", 0.902, 0.5534, 0.9463], ["La", 0.0215, 0.3702, 0.9998], ["La", 0.1644, 0.5094, 0.7237], ["O", 0.3597, 0.076, 0.6054], ["O", 0.3377, 0.3419, 0.2883], ["O", 0.5929, 0.0769, 0.4521], ["O", 0.9611, 0.1911, 0.6157], ["O", 0.1364, 0.5348, 0.4736], ["La", 0.3634, 0.9737, 0.4389], ["O", 0.6382, 0.511, 0.9026], ["La", 0.6606, 0.2837, 0.9994], ["La", 0.3594, 0.4208, 0.1047], ["O", 0.1653, 0.2957, 0.4581], ["O", 0.152, 0.4992, 0.9164], ["O", 0.2713, 0.8502, 0.2944], ["O", 0.9065, 0.5029, 0.3768], ["O", 0.9604, 0.4886, 0.6506], ["O", 0.8935, 0.9454, 0.8373], ["O", 0.4988, 0.3201, 0.4851], ["O", 0.449, 0.3102, 0.9453], ["B", 0.7247, 0.712, 0.6726], ["La", 0.1723, 0.1523, 0.5973], ["O", 0.5389, 0.5792, 0.1747], ["La", 0.7847, 0.6673, 0.2689], ["B", 0.1786, 0.7804, 0.5977], ["La", 0.0913, 0.5536, 0.284], ["O", 0.6733, 0.8133, 0.6475], ["La", 0.3269, 0.4258, 0.4729], ["O", 0.7631, 0.3112, 0.4547], ["O", 0.9847, 0.718, 0.3095], ["O", 0.1246, 0.7162, 0.6816], ["La", 0.7907, 0.4855, 0.7775], ["O", 0.476, 0.8062, 0.801], ["O", 0.7206, 0.1029, 0.9471], ["La", 0.4747, 0.4483, 0.8028], ["O", 0.035, 0.382, 0.1992], ["O", 0.3982, 0.0852, 0.2669], ["O", 0.4932, 0.0681, 0.7956], ["La", 0.6492, 0.9496, 0.8117], ["O", 0.5595, 0.38, 0.1617], ["O", 0.4052, 0.7814, 0.0887], ["B", 0.8218, 0.5365, 0.0316], ["O", 0.2604, 0.5897, 0.1773], ["O", 0.2178, 0.2853, 0.0651], ["La", 0.6452, 0.4696, 0.4989], ["O", 0.657, 0.6126, 0.6639], ["O", 0.0894, 0.8004, 0.9654], ["La", 0.3343, 0.9457, 0.7729], ["O", 0.1283, 0.0008, 0.7275], ["O", 0.7714, 0.633, 0.0705], ["La", 0.8862, 0.7697, 0.951], ["O", 0.3565, 0.5422, 0.6619]]}, "run_times": ["r²SCAN and HSE06 on the channel's crystal in our DFT code (4 atoms): 11 s on 16 vCPUs (Intel Xeon).", "melt, quench and vibrations of the glass with PET-MAD, 6 runs (95 atoms): 831 to 1,087 s each on 4 vCPUs (Intel Xeon).", "r²SCAN relaxation of the glass in our DFT code, 6 runs (95 atoms): 222 to 723 s each on 16 vCPUs (AMD EPYC, Intel Xeon).", "levels of the glass in our DFT code, once with HSE06 and twice with dielectric-dependent PBE0, 6 runs (95 atoms): 248 to 465 s each on 16 vCPUs (AMD EPYC, Intel Xeon).", "melt and quench of the insulator on the channel with PET-MAD, 10 runs (277 atoms): 621 to 2,368 s each on 16 vCPUs (AMD EPYC, Intel Xeon).", "r²SCAN relaxation of the stack in our DFT code, 10 runs (367 atoms): 546 to 1,194 s each on 16 vCPUs (AMD EPYC, Intel Xeon)."]}